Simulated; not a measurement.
{"fragment": "CH3N(CH2)CH2CH2N(CH3)CH3", "formula": "C6H15N2", "face": "CoSi₂(110)", "about": "Part of a network of reactions for the thermal atomic layer deposition of CoSi2 on itself. The slab was cut from the crystal at rev-vdW-DF2's lattice (a = 5.349 Å), and is 7.6 Å thick, with its lowest 60% of atoms held and Co and Si outermost. In rev-vdW-DF2 its surface energy is 16% above that of the lowest face that was tried, (111), at chemical potentials midway between those of the film's equilibria with its two neighbouring solids. In rev-vdW-DF2's tests of this slab with Cl, CO and an adatom, a finer k-mesh than the energies' moved an energy of adsorption by up to 0.03 eV (1.8%), a wider cell (where the site was the same) by 0.02 eV (1.3%), and more held layers by 0.03 eV (1.8%), where the percentages are of those energies' mean size.", "method": "Plane-wave PAW DFT. rev-vdW-DF2 made the structures and vibrations, from starts that learned potentials proposed, and r²SCAN+rVV10, optB88-vdW and RPBE are single points on those structures. optB88-vdW is close kin to rev-vdW-DF2, so their agreement shows little, and RPBE has no dispersion, so it binds large fragments too weakly. A star marks what is adsorbed. Each fragment is alone in its cell on a clean face, where a film that grows is crowded and rough. Energies are electronic, with no zero-point energy unless they say so. The slab is Co30Si60, with its lowest 54 atoms held, in a cell of 1.21 nm² by 25 Å, with a dipole correction. Its k-mesh is 2×2 shifted for structures and 3×3 shifted for energies, which are extrapolated from a Gaussian smearing of 0.2 eV. Each energy had a search for lower electronic states. rev-vdW-DF2's also tested for a magnet, and the other methods have spin only where it found one. Free molecules and solids were relaxed in rev-vdW-DF2 too, in cells and meshes of their own, and each method has one cutoff for them and the slab. Atoms count as bonded within 1.22 times the sum of their covalent radii plus 0.1 Å, and hollows of different stacking aren't told apart. Wavenumbers are with the slab held still, so by the reduced mass the stretch of a bond to one of its atoms is too low, by up to about half where that atom is much the lighter.", "search": "The learned potential PET-MAD relaxed 112 starts, which were made by docking it at random sites. It then tried 96 changes to the lowest. Another learned potential relaxed 144 more starts. DFT relaxed 4 of the proposed structures.", "known_errors": ["Against 9 binding energies of H, O and small molecules on Ru, Rh and Ir, derived from measurements, the mean absolute error was 0.33 eV (29% of the mean size) in rev-vdW-DF2, 0.49 (43%) in r²SCAN+rVV10, 0.33 (29%) in optB88-vdW and 0.29 (25%) in RPBE. In rev-vdW-DF2, all of them were too strong. RPBE's error is mostly that of NH₃ and two alkanes, which it binds too weakly or not at all. In rev-vdW-DF2, 7 differences between them of over 0.2 eV (0.61 on average) were 25% off, and 100% had the right sign. So rev-vdW-DF2 missed our pass mark (0.2 eV and 25%, with differences under 50% off and 85% right in sign). Trends between faces are barely tested. No measured case had a halogen, a precursor or a large ligand, or was on Mo or a compound.", "A random 75 early fragments were searched again, about three times as hard and from another seed. In rev-vdW-DF2 that found a state over 0.1 eV lower (3% of a mean formation energy) in 6 of them, by at most 0.8 eV. The larger ones among them had had about 50 to 65 starts on PET-MAD, where later ones have 112."], "first_starts_that_became_something_else_on_PET-MAD": {"CH3N(CH)CH2CH2N(CH3)CH3* + H*": 1}, "formation_energy_eV": {"reaction": "6 CH4(g) + 2 NH3(g) → CH3N(CH2)CH2CH2N(CH3)CH3* + 7.5 H2(g)", "rev-vdW-DF2": 4.49, "r²SCAN+rVV10": 4.99, "optB88-vdW": 4.35, "RPBE": 7.68, "range": "3.33 eV, 62% of their mean size (0.64 eV without RPBE)", "signs": "agree"}, "in_rev-vdW-DF2": {"bonded": "C to 1 Si; N to 1 Si", "bonds_to_the_slab_Å": {"C1–Si(s)": [1.93], "N4–Si(s)": [2.16]}, "own_bonds_Å": {"C1–N4": 1.49, "N4–C5": 1.48, "N4–C9": 1.49, "C9–C12": 1.52, "C12–N15": 1.48, "N15–C16": 1.48, "N15–C20": 1.48}, "bader_charge_e": -0.6, "bader_charges_e": {"C1": -0.34, "N4": -1.06, "C5": 0.28, "C9": 0.29, "C12": 0.3, "N15": -0.92, "C16": 0.29, "C20": 0.28}, "work_function_eV": {"clean": 5.09, "with_it": 3.54}, "largest_move_of_a_slab_atom_Å": 0.31, "poses_and_their_eV_above_it_on_the_structures_mesh": [["C to 1 Si; N to 1 Si", 0.0], ["C to 1 Si; N to 1 Si (×2)", 0.02], ["C to 1 Si; N to 1 Co (×2)", 0.05]], "structure_Å": "C1 0.00 0.00 1.76; H2 -0.55 0.91 2.05; H3 -0.36 -0.82 2.40; N4 1.46 0.22 1.99; C5 2.05 -0.99 2.59; H6 1.63 -1.13 3.61; H7 3.14 -0.91 2.64; H8 1.80 -1.86 1.97; C9 1.60 1.40 2.89; H10 1.09 1.14 3.84; H11 1.04 2.21 2.41; C12 3.03 1.84 3.14; H13 3.22 1.93 4.23; H14 3.75 1.11 2.74; N15 3.33 3.14 2.50; C16 2.50 4.21 3.10; H17 2.66 4.23 4.20; H18 1.44 4.06 2.89; H19 2.79 5.18 2.68; C20 4.74 3.47 2.83; H21 4.85 3.53 3.93; H22 5.40 2.69 2.44; H23 5.02 4.43 2.38; Si(s) -0.46 -0.36 -0.08; Si(s) 2.36 0.61 0.06"}, "run_times": ["a search for a fragment's poses with the learned potential PET-MAD (113 atoms): 1,101 s on 16 vCPUs (Intel Xeon).", "relaxations with a learned potential, and not DFT (113 atoms): 35 s on one shared H100.", "rev-vdW-DF2 relaxation of a slab, 5 runs (90 to 113 atoms): 25 to 218 s each on 16 vCPUs (AMD EPYC, Intel Xeon).", "rev-vdW-DF2 single point on a slab, with a search for lower electronic states, 4 runs (90 to 113 atoms): 59 to 524 s each on 16 vCPUs (AMD EPYC, Intel Xeon).", "r²SCAN+rVV10 single point on a slab, with a search for lower electronic states, 2 runs (90 to 113 atoms): 132 to 383 s each on 16 vCPUs (AMD EPYC, Intel Xeon).", "optB88-vdW single point on a slab, with a search for lower electronic states, 2 runs (90 to 113 atoms): 123 to 154 s each on 16 vCPUs (Intel Xeon).", "RPBE single point on a slab, with a search for lower electronic states, 2 runs (90 to 113 atoms): 38 to 82 s each on 16 vCPUs (AMD EPYC, Intel Xeon).", "rev-vdW-DF2 force constants of an adsorbate by finite differences in the DFT code, 4 runs (113 atoms): 442 to 1,118 s each on 16 vCPUs (AMD EPYC, Intel Xeon)."]}